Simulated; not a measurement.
{"formula": "C16H9NO6", "space_group": "Pc", "property": "electric field gradients and quadrupole couplings", "method": {"name": "r²SCAN+rVV10", "program": "dft", "known_error": "In our tests on 74 crystals, 83 quadrupole couplings of various elements lay typically 10% from the measured ones, and within 25% four times in five, though small ones can be far off."}, "notes": ["The gradients are for atoms at rest. Vzz is the tensor's principal value of largest size. A coupling is the size of eQVzz/h, for the isotope's tabulated quadrupole moment Q (Stone, IAEA, INDC(NDS)-0833, 2021). A site's number counts its element's sites in the structure's order.", "Our tests had no ²H, and no ¹⁴N in a molecule. Where water or a CH₃, NH₃ or NH₄ group turns, a measured coupling is an average, and can be far smaller."], "caution": "Some of these results are doubtful; see the notes after them.", "structure": {"cell": {"a": 5.588, "b": 7.27, "c": 15.411, "beta": 92.25}, "sites": [["C", "2a", 0, 0.0023, 0], ["C", "2a", 0.013, 0.501, 0.1702], ["C", "2a", 0.0551, 0.0055, 0.5897], ["C", "2a", 0.0904, 0.1157, 0.3529], ["C", "2a", 0.1466, 0.1011, 0.4456], ["C", "2a", 0.2559, 0.0985, 0.622], ["C", "2a", 0.3464, 0.198, 0.479], ["C", "2a", 0.4048, 0.1937, 0.5668], ["C", "2a", 0.5735, 0.3193, 0.152], ["C", "2a", 0.6416, 0.3957, 0.2314], ["C", "2a", 0.6623, 0.2358, 1.0005], ["C", "2a", 0.7338, 0.0689, 0.8701], ["C", "2a", 0.7296, 0.3253, 0.0835], ["C", "2a", 0.7988, 0.1028, 0.9601], ["C", "2a", 0.8616, 0.4831, 0.2389], ["C", "2a", 0.9477, 0.4192, 0.0919], ["H", "2a", 0.0653, 0.4251, 0.0377], ["H", "2a", 0.1822, 0.4291, 0.6799], ["H", "2a", 0.296, 0.0977, 0.6915], ["H", "2a", 0.4528, 0.2764, 0.4347], ["H", "2a", 0.4039, 0.2481, 0.1445], ["H", "2a", 0.4393, 0.2451, 0.906], ["H", "2a", 0.5618, 0.2659, 0.5928], ["H", "2a", 0.5278, 0.3846, 0.2862], ["H", "2a", 0.9419, 0.0609, 0.1356], ["O", "2a", 0.1075, 0.3367, 0.8268], ["O", "2a", 0.2066, 0.1949, 0.3002], ["O", "2a", 0.4615, 0.3007, 0.9659], ["O", "2a", 0.5581, 0.1344, 0.8306], ["O", "2a", 0.8553, 0.4828, 0.3881], ["O", "2a", 0.8782, 0.0375, 0.3216], ["N", "2a", 0.9464, 0.4517, 0.8237]], "relaxed_in": "r²SCAN+rVV10", "starting_structure": "a measured one from the Crystallography Open Database"}, "values": {"sites": {"C1": {"Vzz_1e21_V_per_m2": 2.91, "asymmetry": 0.42}, "C2": {"Vzz_1e21_V_per_m2": 3.3, "asymmetry": 0.25}, "C3": {"Vzz_1e21_V_per_m2": 2.67, "asymmetry": 0.3}, "C4": {"Vzz_1e21_V_per_m2": -3.96, "asymmetry": 0.45}, "C5": {"Vzz_1e21_V_per_m2": 1.46, "asymmetry": 0.98}, "C6": {"Vzz_1e21_V_per_m2": 3.78, "asymmetry": 0.05}, "C7": {"Vzz_1e21_V_per_m2": 3.43, "asymmetry": 0.21}, "C8": {"Vzz_1e21_V_per_m2": 2.83, "asymmetry": 0.11}, "C9": {"Vzz_1e21_V_per_m2": 3.08, "asymmetry": 0.18}, "C10": {"Vzz_1e21_V_per_m2": 3.47, "asymmetry": 0.26}, "C11": {"Vzz_1e21_V_per_m2": -3.59, "asymmetry": 0.87}, "C12": {"Vzz_1e21_V_per_m2": -3.51, "asymmetry": 0.52}, "C13": {"Vzz_1e21_V_per_m2": 2.53, "asymmetry": 0.51}, "C14": {"Vzz_1e21_V_per_m2": 0.48, "asymmetry": 0.68}, "C15": {"Vzz_1e21_V_per_m2": -3.16, "asymmetry": 0.6}, "C16": {"Vzz_1e21_V_per_m2": 3.03, "asymmetry": 0.23}, "H1": {"Vzz_1e21_V_per_m2": 2.79, "asymmetry": 0.07, "isotope": "2H", "quadrupole_coupling_size_MHz": 0.193, "highest_NQR_line_MHz": 0.148}, "H2": {"Vzz_1e21_V_per_m2": 2.9, "asymmetry": 0.04, "isotope": "2H", "quadrupole_coupling_size_MHz": 0.2, "highest_NQR_line_MHz": 0.152}, "H3": {"Vzz_1e21_V_per_m2": 2.75, "asymmetry": 0.04, "isotope": "2H", "quadrupole_coupling_size_MHz": 0.19, "highest_NQR_line_MHz": 0.145}, "H4": {"Vzz_1e21_V_per_m2": 2.84, "asymmetry": 0.04, "isotope": "2H", "quadrupole_coupling_size_MHz": 0.196, "highest_NQR_line_MHz": 0.149}, "H5": {"Vzz_1e21_V_per_m2": 2.84, "asymmetry": 0.05, "isotope": "2H", "quadrupole_coupling_size_MHz": 0.196, "highest_NQR_line_MHz": 0.15}, "H6": {"Vzz_1e21_V_per_m2": 2.4, "asymmetry": 0.15, "isotope": "2H", "quadrupole_coupling_size_MHz": 0.166, "highest_NQR_line_MHz": 0.131}, "H7": {"Vzz_1e21_V_per_m2": 2.87, "asymmetry": 0.06, "isotope": "2H", "quadrupole_coupling_size_MHz": 0.198, "highest_NQR_line_MHz": 0.152}, "H8": {"Vzz_1e21_V_per_m2": 2.84, "asymmetry": 0.03, "isotope": "2H", "quadrupole_coupling_size_MHz": 0.197, "highest_NQR_line_MHz": 0.149}, "H9": {"Vzz_1e21_V_per_m2": 2.88, "asymmetry": 0.07, "isotope": "2H", "quadrupole_coupling_size_MHz": 0.199, "highest_NQR_line_MHz": 0.153}, "O1": {"Vzz_1e21_V_per_m2": -22.3, "asymmetry": 0.65, "isotope": "17O", "quadrupole_coupling_size_MHz": 13.8, "highest_NQR_line_MHz": 3.87}, "O2": {"Vzz_1e21_V_per_m2": -14.7, "asymmetry": 0.01, "isotope": "17O", "quadrupole_coupling_size_MHz": 9.09, "highest_NQR_line_MHz": 2.73}, "O3": {"Vzz_1e21_V_per_m2": 12.1, "asymmetry": 0.25, "isotope": "17O", "quadrupole_coupling_size_MHz": 7.5, "highest_NQR_line_MHz": 2.22}, "O4": {"Vzz_1e21_V_per_m2": -12.8, "asymmetry": 0.36, "isotope": "17O", "quadrupole_coupling_size_MHz": 7.91, "highest_NQR_line_MHz": 2.32}, "O5": {"Vzz_1e21_V_per_m2": -22.2, "asymmetry": 0.65, "isotope": "17O", "quadrupole_coupling_size_MHz": 13.8, "highest_NQR_line_MHz": 3.86}, "O6": {"Vzz_1e21_V_per_m2": 14.5, "asymmetry": 0.1, "isotope": "17O", "quadrupole_coupling_size_MHz": 9.0, "highest_NQR_line_MHz": 2.69}, "N": {"Vzz_1e21_V_per_m2": -2.62, "asymmetry": 0.09, "Vzz_axis": "at 62° to its shortest bond (to O)", "isotope": "14N", "quadrupole_coupling_size_MHz": 1.3, "highest_NQR_line_MHz": 1.0}}}, "ground_state": {"method": "r²SCAN+rVV10", "program": "dft", "energy_above_hull_meV_per_atom": 335, "magnetic_order": "none"}, "notes_on_the_results": {"notes": ["Among the atoms of N, Vzz lies along 2 different directions.", "By Löwdin's projections, N's p orbital along the axis of Vzz holds 1.13 electrons, and the two across it 1.06 each on average. These counts move charge from anions to cations, so they compare only between sites with like neighbours, and to about 0.03 electron. In our tests an imbalance of under 0.2 electron followed the gradient poorly.", "Where the asymmetry is near 1, Vzz's sign and axis say little.", "The remaining notes are on the crystal's structure and ground state.", "Its volume ends 6% smaller than in the measured structure from which it began. The calculation leaves out thermal and zero-point expansion.", "In our tests on crystals of molecules, so narrow a gap in r²SCAN+rVV10 was typically 25 to 40% narrower than HSE06's, which may itself be too narrow."]}, "run_times": {"this_property": ["r²SCAN+rVV10 single point with electric field gradients (64 atoms, 64 k-points): 50 s on 16 vCPUs (Intel Xeon).", "r²SCAN+rVV10 single point (64 atoms, 64 k-points): 35 s on 16 vCPUs (AMD EPYC).", "Together these used 23 vCPU-minutes."]}}